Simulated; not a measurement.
{"subject": "A step of wet etching: the Al–Sb bond of AlCl₂(H₂O)–SbH₂, attacked in water by OH⁻, with 3 further water molecules", "context": "The cluster is a free molecule that stands for one site of AlSb, with no lattice to hold it. A metal starts with at most four neighbours here, fewer than it has in many solids, and so may react far more easily than its film. Its levels include its uptake of water, which is taken to be fast, so they aren't like for like with a nonmetal's. It can take up only the case's own few waters, which it shares with any second metal, so it may still have too few. The etchant is met in TMAH, KOH and ammonia baths. Clusters and etchants are crossed systematically, so this needn't be a workable etch, and one step's rate isn't a film's etch rate.", "cluster_smiles": "[OH2]->[Al:1]([Cl])([Cl])[SbH2:2]", "etchant_smiles": "[OH-:3]", "numbered_atoms": "1 is the centre, 2 leaves it, and 3 or an atom like it attacks. Protons on N, O, S and halogens are free to move, so the names are of the starting forms.", "total_charge": -1, "method": {"search": "A learned potential (OrbMol-v2), with a correction for the solvent that we fitted to DFT, searched at random for the complexes, intermediates and saddles, with protons passing directly or by way of the other molecules. It kept only paths on which the named etchant breaks the named bond, though a water may bind the centre too, and which leave the cluster's other bonds whole. So an attack by another of the molecules, on another bond or on a capping group may be faster. Most of that search ran on a quicker network that we taught to copy the potential, which then refined the lowest. A second search tried more of the waters on each metal, and other ways of sharing them and their protons, at the minima and saddles of the likelier paths, and a third did so again at those that then seemed to decide the barrier. DFT converged those that seemed clearly lower, and ωB97M-V chose among them. B3LYP-D4 binds each of a metal's ligands about 10 kJ/mol more weakly than ωB97M-V. That, and its liking for H₃O⁺, were then allowed for in choosing those forms, the paths and the side wells. All structures are closed shells, so no path by way of radicals, or of the solid's own electrons and holes, was searched.", "structures_and_vibrations": "B3LYP-D4 in PySCF, in a C-PCM continuum of water with SMD's radii (but at least 2 Å for metals), then converged the lowest candidates, followed each saddle downhill to both its ends by relaxations in short steps, and gave the vibrations, by differences of its forces. Its basis is def2-SVP on H to F, and def2-TZVP on heavier atoms without the main groups' f functions, with diffuse functions on N, chalcogens and halogens. Every structure, vibration and energy here is from DFT or beyond. ", "energies": "Final energies are single points by PySCF, in the def2-TZVPD basis with density fitting, in SMD's continuum of water at 25 °C, with SMD18's radii for Br and I and at least 2 Å for each metal. Elements past Kr have def2's scalar-relativistic core potentials, and there is no other relativity, no spin–orbit coupling and no counterpoise correction. The second continuum is C-PCM, with 1.2 times the van der Waals radii (1.32 Å for H, and at least 2.4 Å for metals) and no surface tensions. The values in a vacuum are on the same structures. There most ions with two or more negative charges don't bind their last electrons, which only the basis holds in. CCSD(T) is a composite estimate of its basis limit in a vacuum, with ωB97M-V's solvation energy added: Hartree–Fock in quadruple zeta, MP2's correlation extrapolated from triple and quadruple zeta (both by PySCF), and Psi4's DLPNO-CCSD(T) less its local MP2 in triple zeta, with its normal cut-offs, but for a tight one on pairs and looser ones on triples. The bases are jun-cc-pV(n+d)Z for H, B to F and Al to Cl, cc-pwCVnZ for the d block, and aug-cc-pwCVnZ less its highest diffuse shell for the heavier p block, with core potentials from Cu on. The d block's outer cores and the heavier p block's d shells are correlated, and other cores are frozen. On 14 small reactions of ours, the local approximation was 0.014 eV (0.6% of their mean size) from canonical CCSD(T) on average, and at most 0.04 eV (3%), and bound every complex a little too weakly.", "charges_and_bond_orders": "Charges, Wiberg's bond orders (both in intrinsic atomic orbitals) and frontier levels are ωB97M-V's in SMD. Atoms are numbered by their lines in that point's own structure, and angles are in degrees.", "free_energies": "A free energy adds to each method's energy the zero-point and thermal terms of a rigid rotor and harmonic oscillator, with Grimme's free-rotor entropy for soft modes, at 1 mol/L. Each state is the lowest arrangement that was found for it, with no symmetry number or entropy of conformers, so values are for one bond. Changes of conformer and of hydrogen bonds, the moves of protons away from an intermediate's centre or within the reactants' and products' complexes, and a metal's uptake of water are all taken to be fast.", "barriers_and_rates": "The barrier is the largest rise in free energy along the path, from the separate reactants, their complex, or any intermediate that is reached before that rise's top. B3LYP-D4, with estimated thermal terms, judges which minima off the path are so reached. But where such a minimum seemed deep enough to raise the barrier, and its way in lay within about 30 kJ/mol of that top, ωB97M-V at 25 °C settles it for all methods. Every method's barrier is along the path that is lowest by ωB97M-V, which needn't be its own lowest. Rates are Eyring's, with no tunnelling or recrossing. The continuum is that of pure water at 25 °C at every temperature, which is a rough stand-in for a hot or concentrated bath, and its own entropy is counted in the energy. Bringing molecules together costs a gas's entropy here, so a barrier from the separate reactants probably grows too fast with temperature, by roughly 15 kJ/mol in 100 K, and these rates give no reliable activation energy."}, "known_errors": "These calculations missed their check against measurements, in every method. On 31 measured rates of molecules in water, ωB97M-V's barriers are 13 kJ/mol (17%) off on average, which is over a hundredfold in rate. It orders 49 of 53 clearly different pairs of molecules' rates rightly, but its differences are about as far off as the measured ones are large. Against 19 etch rates of Si, Ge and their compounds, each taken as one site's barrier, it's 27 kJ/mol (30%) off, and orders only 16 of 21 clear pairs rightly, so it doesn't predict selectivities. Its 22 activation energies are 30 kJ/mol (51%) too low on average. No molecule tested an oxidation, fluoride's attack on Si, or any bond of Si or Ge but Si–O, and nothing tested HfO₂, ZrO₂, a low-k film or any III–V compound but AlN. For metals, ωB97M-V's barriers are 15 kJ/mol (29%) too low on average for eight exchanges on dissolved Al and Ga. Against nine etch rates of metals' oxides they are 44 (54%) too low, and order only 8 of 14 clear pairs rightly. Water's own path also runs in such a bath, so a barrier above water's doesn't mean that this etchant slows the step. In our own tests, three new searches in place of the one, with an earlier and less thorough way of following them up, moved 102 barriers by 4 kJ/mol (6%) on average, 13 of them by over 10, and by at most 26. Converging and vibrating the structures again in a triple-zeta basis on every atom moved 21 smaller cases' barriers by 1.2 kJ/mol (1.4%) on average, and by at most 4. The forces leave out the grid's response. Adding it, on a finer grid, moved 34 structures' free energies by 0.3 kJ/mol on average (0.4% of a typical barrier), and by at most 3.", "separate_reactants": {"about": "The zero of every level is the cluster alone at 1 mol/L, and the etchant together with its waters at 1 mol/L, each in the continuum. Its metal has taken up no more water there, so the other levels include any that it then binds.", "cluster": {"centre": "Al2", "centre's_charge": 0.91, "centre's_neighbours": [{"atoms": "Al2–Sb5", "group": "SbH₂, which leaves", "length_ang": 2.647, "bond_order": 0.93, "charge": 0.02}, {"atoms": "Al2–O1", "group": "OH₂", "length_ang": 1.894, "bond_order": 0.38, "charge": -0.7, "hydrogen_bonds_accepted": 0, "angle_from_the_leaving_atom": 109}, {"atoms": "Al2–Cl3", "group": "Cl", "length_ang": 2.176, "bond_order": 0.78, "charge": -0.48, "hydrogen_bonds_accepted": 0, "angle_from_the_leaving_atom": 115}, {"atoms": "Al2–Cl4", "group": "Cl", "length_ang": 2.172, "bond_order": 0.79, "charge": -0.47, "hydrogen_bonds_accepted": 0, "angle_from_the_leaving_atom": 116}], "highest_filled_eV": -8.376, "lowest_empty_eV": 0.508}, "etchant_with_its_waters": {"molecules": "OH⁻ + 3 H₂O", "highest_filled_eV": -9.85}}, "mechanism": "hydrolysis, in which the metal's uptake of water isn't counted as a step of its own", "lowest_path_found": [{"point": "the reactants' complex", "molecules": "AlSbH₃OCl₂⁻ + 4 H₂O", "free_energy_at_25_C_kJ_per_mol": {"ωB97M-V": -80.4, "PBE0-D3(BJ)": -78.8, "r²SCAN-D4": -78.1, "LC-ωPBE-D3(BJ)": -78.3, "ωB97M-V in C-PCM": -97.0}, "energy_without_thermal_terms_by_ωB97M-V_kJ_per_mol": -152.9, "centre": "Al2", "centre's_charge": 0.91, "centre's_neighbours": [{"atoms": "Al2–Sb5", "group": "SbH₂, which leaves", "length_ang": 2.666, "bond_order": 0.88, "charge": -0.06}, {"atoms": "Al2–O1", "group": "OH", "length_ang": 1.771, "bond_order": 0.55, "charge": -0.91, "hydrogen_bonds_accepted": 2, "angle_from_the_leaving_atom": 107}, {"atoms": "Al2–Cl3", "group": "Cl", "length_ang": 2.202, "bond_order": 0.75, "charge": -0.5, "hydrogen_bonds_accepted": 0, "angle_from_the_leaving_atom": 115}, {"atoms": "Al2–Cl4", "group": "Cl", "length_ang": 2.2, "bond_order": 0.75, "charge": -0.5, "hydrogen_bonds_accepted": 0, "angle_from_the_leaving_atom": 111}]}, {"point": "saddle 1", "what": "Between the two ends of its descents, Al2–Sb5 breaks.", "unstable_mode_per_cm": "104i", "that_mode_mostly_changes": ["Al2–Sb5"], "free_energy_at_25_C_kJ_per_mol": {"ωB97M-V": -59.1, "PBE0-D3(BJ)": -50.7, "r²SCAN-D4": -56.8, "LC-ωPBE-D3(BJ)": -47.7, "ωB97M-V in C-PCM": -88.3}, "energy_without_thermal_terms_by_ωB97M-V_kJ_per_mol": -127.5, "centre": "Al2", "centre's_charge": 1.14, "centre's_neighbours": [{"atoms": "Al2–Sb5", "group": "SbH₂, which leaves", "length_ang": 3.469, "bond_order": 0.28, "charge": -0.49}, {"atoms": "Al2–O1", "group": "OH₂", "length_ang": 1.862, "bond_order": 0.41, "charge": -0.75, "hydrogen_bonds_accepted": 0, "angle_from_the_leaving_atom": 174}, {"atoms": "Al2–Cl3", "group": "Cl", "length_ang": 2.185, "bond_order": 0.75, "charge": -0.49, "hydrogen_bonds_accepted": 0, "angle_from_the_leaving_atom": 85}, {"atoms": "Al2–Cl4", "group": "Cl", "length_ang": 2.182, "bond_order": 0.76, "charge": -0.48, "hydrogen_bonds_accepted": 0, "angle_from_the_leaving_atom": 82}, {"atoms": "Al2–O9", "group": "OH", "length_ang": 1.754, "bond_order": 0.59, "charge": -0.95, "hydrogen_bonds_accepted": 1, "angle_from_the_leaving_atom": 79}]}, {"point": "intermediate 1", "what": "an intermediate with the bond broken, and no new group other than water on the metal", "molecules": "AlH₃O₂Cl₂ + SbH₂⁻ + 3 H₂O", "free_energy_at_25_C_kJ_per_mol": {"ωB97M-V": -78.6, "PBE0-D3(BJ)": -75.6, "r²SCAN-D4": -85.4, "LC-ωPBE-D3(BJ)": -67.8, "ωB97M-V in C-PCM": -106.5}, "energy_without_thermal_terms_by_ωB97M-V_kJ_per_mol": -145.0, "centre": "Al2", "centre's_charge": 1.25, "centre's_neighbours": [{"atoms": "Al2–Sb5", "group": "SbH₂, which leaves", "length_ang": 4.621, "bond_order": 0, "charge": -0.51}, {"atoms": "Al2–O1", "group": "OH", "length_ang": 1.739, "bond_order": 0.6, "charge": -0.95, "hydrogen_bonds_accepted": 1, "angle_from_the_leaving_atom": 92}, {"atoms": "Al2–Cl3", "group": "Cl", "length_ang": 2.163, "bond_order": 0.79, "charge": -0.48, "hydrogen_bonds_accepted": 0, "angle_from_the_leaving_atom": 79}, {"atoms": "Al2–Cl4", "group": "Cl", "length_ang": 2.164, "bond_order": 0.79, "charge": -0.48, "hydrogen_bonds_accepted": 0, "angle_from_the_leaving_atom": 144}, {"atoms": "Al2–O6", "group": "OH₂", "length_ang": 1.809, "bond_order": 0.45, "charge": -0.77, "hydrogen_bonds_accepted": 0, "angle_from_the_leaving_atom": 40}]}, {"point": "saddle 2", "what": "Between the two ends of its descents, H14 moves from O6 to Sb5.", "unstable_mode_per_cm": "1282i", "that_mode_mostly_changes": ["O6–H14", "Sb5–H14"], "free_energy_at_25_C_kJ_per_mol": {"ωB97M-V": -71.4, "PBE0-D3(BJ)": -71.2, "r²SCAN-D4": -86.6, "LC-ωPBE-D3(BJ)": -62.5, "ωB97M-V in C-PCM": -99.7}, "energy_without_thermal_terms_by_ωB97M-V_kJ_per_mol": -129.4, "centre": "Al2", "centre's_charge": 1.24, "centre's_neighbours": [{"atoms": "Al2–Sb5", "group": "SbH₂, which leaves", "length_ang": 4.449, "bond_order": 0, "charge": -0.23}, {"atoms": "Al2–O1", "group": "OH", "length_ang": 1.747, "bond_order": 0.59, "charge": -0.95, "hydrogen_bonds_accepted": 1, "angle_from_the_leaving_atom": 96}, {"atoms": "Al2–Cl3", "group": "Cl", "length_ang": 2.173, "bond_order": 0.77, "charge": -0.49, "hydrogen_bonds_accepted": 0, "angle_from_the_leaving_atom": 77}, {"atoms": "Al2–Cl4", "group": "Cl", "length_ang": 2.177, "bond_order": 0.78, "charge": -0.49, "hydrogen_bonds_accepted": 0, "angle_from_the_leaving_atom": 145}, {"atoms": "Al2–O6", "group": "OH₂", "length_ang": 1.777, "bond_order": 0.51, "charge": -0.84, "hydrogen_bonds_accepted": 0, "angle_from_the_leaving_atom": 39}], "other_changing_bonds": [{"atoms": "Sb5–H14", "length_ang": 2.016, "bond_order": 0.55}, {"atoms": "O6–H14", "length_ang": 1.25, "bond_order": 0.38}]}, {"point": "the products' complex", "molecules": "AlH₂O₂Cl₂⁻ + SbH₃ + 3 H₂O", "free_energy_at_25_C_kJ_per_mol": {"ωB97M-V": -152.4, "PBE0-D3(BJ)": -135.4, "r²SCAN-D4": -150.1, "LC-ωPBE-D3(BJ)": -142.4, "ωB97M-V in C-PCM": -165.0}, "energy_without_thermal_terms_by_ωB97M-V_kJ_per_mol": -210.8, "centre": "Al2", "centre's_charge": 1.23, "centre's_neighbours": [{"atoms": "Al2–Sb5", "group": "SbH₃, which leaves", "length_ang": 4.311, "bond_order": 0, "charge": 0.34}, {"atoms": "Al2–O1", "group": "OH", "length_ang": 1.751, "bond_order": 0.58, "charge": -0.94, "hydrogen_bonds_accepted": 1}, {"atoms": "Al2–Cl3", "group": "Cl", "length_ang": 2.184, "bond_order": 0.76, "charge": -0.49, "hydrogen_bonds_accepted": 0}, {"atoms": "Al2–Cl4", "group": "Cl", "length_ang": 2.197, "bond_order": 0.73, "charge": -0.48, "hydrogen_bonds_accepted": 1}, {"atoms": "Al2–O6", "group": "OH", "length_ang": 1.749, "bond_order": 0.59, "charge": -0.95, "hydrogen_bonds_accepted": 1}], "imaginary_modes_counted_as_real_per_cm": ["70i"]}], "barrier": {"at_25_C_kJ_per_mol": {"ωB97M-V": 21.3, "PBE0-D3(BJ)": 28.1, "r²SCAN-D4": 21.4, "LC-ωPBE-D3(BJ)": 30.6, "ωB97M-V in C-PCM": 8.7}, "range_over_the_methods_kJ_per_mol": 21.9, "that_range_as_percent_of_ωB97M-V's_barrier": 103, "by_ωB97M-V_it_runs": "from the reactants' complex to saddle 1", "its_parts_by_ωB97M-V_kJ_per_mol": {"energy_in_a_vacuum": 73.0, "the_continuum": -47.6, "zero_point_energy": -3.1, "thermal_enthalpy": -1.5, "minus_T_times_entropy": 0.6}, "the_same_rise_by_the_structures'_B3LYP-D4_kJ_per_mol": 34.5}, "rates": [{"celsius": 25, "barrier_by_ωB97M-V_kJ_per_mol": 21.3, "log10_of_the_rate_per_second_with_1_mol_per_L_of_etchant": {"ωB97M-V": 9.1, "PBE0-D3(BJ)": 7.9, "r²SCAN-D4": 9.1, "LC-ωPBE-D3(BJ)": 7.4, "ωB97M-V in C-PCM": 11.3}}, {"celsius": 80, "barrier_by_ωB97M-V_kJ_per_mol": 21.5, "log10_of_the_rate_per_second_with_1_mol_per_L_of_etchant": {"ωB97M-V": 9.7, "PBE0-D3(BJ)": 8.7, "r²SCAN-D4": 9.7, "LC-ωPBE-D3(BJ)": 8.3, "ωB97M-V in C-PCM": 11.5}}], "net_reaction": {"about": "That bond's reaction with the neutral reagent, between separate molecules in the continuum with no explicit water, each at 1 mol/L but for water, which is pure. Against eight measured equilibria, ωB97M-V's net reactions are 28 kJ/mol (109%) too favourable for the four in which HF replaces a borate's OH, and 6 (47%) off on average for the rest.", "smiles": "O + [OH2]->[Al]([Cl])([Cl])[SbH2] >> [OH][Al](<-[OH2])([Cl])[Cl] + [SbH3]", "free_energy_at_25_C_kJ_per_mol": {"ωB97M-V": -84.5, "PBE0-D3(BJ)": -68.4, "r²SCAN-D4": -86.1, "LC-ωPBE-D3(BJ)": -75.9, "CCSD(T)": -81.3, "ωB97M-V in C-PCM": -85.9}, "energy_without_thermal_terms_by_ωB97M-V_kJ_per_mol": -63.0}, "starts_in_the_search": 10575, "series": ["AlCl₂(H₂O) bound to an element of group V, in which what changes is the group that leaves", "AlCl₂(H₂O)–SbH₂ with each etchant"], "structures_ang": {"the separate cluster": ["O -0.178 -0.324 -1.407", "Al 0.128 -0.786 0.405", "Cl 2.084 -1.737 0.403", "Cl -1.398 -2.296 0.731", "Sb -0.046 1.401 1.887", "H -0.087 -0.965 -2.138", "H 0.111 0.547 -1.736", "H 0.892 2.291 0.751", "H -1.506 1.868 1.105"], "the reactants' complex": ["O 0.396 -0.212 -1.736", "Al 1.477 -1.220 -0.760", "Cl 1.620 -3.206 -1.699", "Cl 3.500 -0.356 -0.796", "Sb 0.498 -1.235 1.719", "O 1.740 2.463 1.506", "O -2.377 1.145 0.848", "O -2.204 -0.791 -1.096", "O -0.139 2.203 -0.490", "H 1.076 2.367 0.778", "H 0.559 -0.135 -2.688", "H 1.564 -2.479 2.252", "H -0.723 -2.389 1.343", "H 1.665 1.632 2.000", "H -2.382 0.401 0.195", "H -1.982 0.761 1.647", "H -1.271 -0.611 -1.378", "H -2.164 -1.664 -0.675", "H -0.945 1.947 0.012", "H 0.093 1.380 -0.982"], "saddle 1": ["O 1.101 0.861 0.080", "Al -0.180 -0.178 0.944", "Cl -1.926 1.124 0.761", "Cl 0.720 -0.134 2.931", "Sb -2.352 -2.397 2.489", "O 0.886 1.135 -2.501", "O 1.744 3.201 1.118", "O -0.548 -1.139 -2.724", "O -0.044 -1.570 -0.114", "H 1.350 1.748 0.479", "H 1.047 0.980 -0.927", "H -1.379 -3.802 2.785", "H -3.298 -3.290 1.339", "H 0.356 0.321 -2.713", "H 2.373 3.094 1.850", "H 0.965 3.616 1.523", "H -1.498 -0.976 -2.828", "H -0.422 -1.340 -1.756", "H -0.626 -2.276 0.226", "H 1.731 1.022 -2.962"], "intermediate 1": ["O 1.198 -1.415 -1.372", "Al 0.186 -0.403 -2.358", "Cl -1.340 -1.501 -3.427", "Cl 1.310 0.852 -3.717", "Sb -3.217 -0.450 0.767", "O -0.678 0.716 -1.230", "O 0.513 -1.591 1.248", "O 1.451 0.768 2.201", "O 0.674 2.355 0.179", "H 1.678 -2.156 -1.769", "H -0.459 -1.497 1.238", "H -2.775 0.507 2.140", "H -2.385 -1.811 1.444", "H -1.434 0.348 -0.634", "H 0.769 -1.574 0.290", "H 1.132 -0.120 1.884", "H 2.415 0.683 2.268", "H 0.126 3.066 0.545", "H 0.987 1.823 0.965", "H -0.150 1.399 -0.662"], "saddle 2": ["O 1.184 -1.355 -1.398", "Al -0.024 -0.499 -2.325", "Cl -1.650 -1.792 -2.963", "Cl 0.853 0.461 -4.071", "Sb -2.975 -0.079 0.977", "O -0.749 0.734 -1.270", "O 0.647 -1.610 1.240", "O 1.314 0.831 2.249", "O 0.853 2.388 0.071", "H 1.654 -2.100 -1.798", "H -0.327 -1.599 1.279", "H -2.112 0.657 2.279", "H -2.262 -1.612 1.347", "H -1.597 0.406 -0.412", "H 0.853 -1.550 0.270", "H 1.068 -0.072 1.912", "H 0.635 1.041 2.908", "H 1.068 1.854 0.881", "H 1.702 2.522 -0.378", "H -0.135 1.373 -0.800"], "the products' complex": ["O 0.603 -1.496 -0.758", "Al 0.070 -0.265 -1.883", "Cl -1.297 -1.121 -3.355", "Cl 1.792 0.552 -2.976", "Sb -2.731 -1.237 1.246", "O -0.653 1.085 -1.038", "O 1.036 -1.082 1.866", "O 3.196 1.856 -0.184", "O 0.821 1.628 1.228", "H 0.981 -2.315 -1.108", "H -2.313 0.381 1.644", "H -3.171 -0.775 -0.349", "H -4.343 -1.000 1.801", "H -1.552 0.960 -0.702", "H 0.242 -1.396 2.325", "H 0.868 -1.287 0.908", "H 2.373 1.802 0.362", "H 2.922 1.493 -1.043", "H 0.255 1.501 0.427", "H 0.903 0.716 1.588"]}, "run_times": ["search by a learned potential (OrbMol-v2) plus a model of solvation, 5 runs (11 to 20 atoms): 147 to 1,271 s each on 16 vCPUs (AMD EPYC).", "convergence of saddles, with the descents to their ends, by B3LYP-D4 in C-PCM water, in PySCF, 2 runs (20 atoms): 550 to 702 s each on 8 vCPUs (AMD EPYC, Intel Xeon).", "relaxation of the lowest candidates by B3LYP-D4 in C-PCM water, in PySCF, 4 runs (20 atoms): 135 to 522 s each on 8 vCPUs (AMD EPYC, Intel Xeon).", "vibrations by B3LYP-D4 in C-PCM water, in PySCF, 5 runs (20 atoms): 426 to 671 s each on 16 vCPUs (AMD EPYC, Intel Xeon).", "def2-TZVPD single points in PySCF, in four functionals in SMD water, and in ωB97M-V also in C-PCM and a vacuum, 10 runs (3 to 20 atoms): 18 to 606 s each on 4 vCPUs (AMD EPYC, Intel Xeon).", "search by a learned potential (OrbMol-v2) plus a model of solvation, 4 runs (3 to 9 atoms): 10 to 179 s each on 4 vCPUs (AMD EPYC).", "relaxation of the lowest candidates by B3LYP-D4 in C-PCM water, in PySCF, 5 runs (3 to 11 atoms): 12 to 143 s each on 4 vCPUs (AMD EPYC).", "vibrations by B3LYP-D4 in C-PCM water, in PySCF, 5 runs (3 to 11 atoms): 7 to 196 s each on 4 vCPUs (AMD EPYC, Intel Xeon)."]}